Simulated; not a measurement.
{"formula": "CaMnAs2O7", "space_group": "P2_1/c", "property": "Bader charges", "method": {"name": "r²SCAN+U (U = 1.7 eV on Mn), with Bader's analysis of the density", "program": "our DFT code", "known_error": "In our tests on over 100 crystals, our DFT code's and VASP's mean charges of an element differed by 0.01 e in the median, and by about 0.3 e at most, in perchlorates, where our DFT code's match a calculation with all the electrons."}, "notes": ["Sites are numbered by element in the order of the structure's list, and are given only where an element's atoms differ by 0.05 e or more.", "A Bader charge is not an oxidation state: in a salt it's usually smaller, and in an alloy it also counts how the atoms share the space.", "Our own script averages the atoms' charges, and gives any maximum of the density on a bond between two like atoms of a non-metal or metalloid to those atoms.", "The remaining notes are on the crystal's structure and ground state.", "In our tests on oxides of divalent Mn or Ni, the gap in r²SCAN with a U was mostly too narrow, by up to 1.8 eV.", "r²SCAN+U can choose the wrong magnetic order, or give one to a crystal that really has none."], "caution": "The crystal's structure or ground state is in some doubt; see the notes after the results.", "structure": {"cell": {"a": 7.53, "b": 9.101, "c": 9.624, "beta": 112.33}, "sites": [["Ca", "4e", 0.2391, 0.0662, 0.0905], ["Mn", "4e", 0.3042, 0.0591, 0.6865], ["As", "4e", 0.0707, 0.7357, 0.7582], ["As", "4e", 0.4723, 0.7111, 0.0385], ["O", "4e", 0.0473, 0.6235, 0.6151], ["O", "4e", 0.1284, 0.2373, 0.7029], ["O", "4e", 0.1509, 0.5961, 0.2497], ["O", "4e", 0.2434, 0.6513, 0.9192], ["O", "4e", 0.3761, 0.214, 0.551], ["O", "4e", 0.4647, 0.6194, 0.6042], ["O", "4e", 0.4808, 0.0814, 0.33]], "relaxed_in": "r²SCAN+U (U = 1.7 eV on Mn)", "starting_structure": "a calculated one from the Materials Project"}, "values": {"mean_charges_e": {"Ca": 1.67, "Mn": 1.6, "As": 2.85, "O": -1.28}, "charges_of_unlike_sites_e": {"O1": -1.29, "O2": -1.29, "O3": -1.28, "O4": -1.23, "O5": -1.29, "O6": -1.29, "O7": -1.28}, "mean_basin_volumes_Å3": {"Ca": 12.2, "Mn": 11.9, "As": 7.8, "O": 16.1}}, "ground_state": {"method": "r²SCAN+U", "program": "our DFT code", "energy_above_hull_meV_per_atom": 6, "magnetic_order": "antiferromagnetic"}, "notes_on_the_results": {"notes": ["The remaining notes are on the crystal's structure and ground state.", "In rougher runs, whose k-points may differ, another magnetic order lies only 1.8 meV per Mn above the one that is given, and has a gap in r²SCAN+U that is about 0.3 eV narrower."]}, "run_times": {"this_property": ["Our DFT code, r²SCAN+U single point with Bader charges (88 atoms, 36 k-points, spin-polarised): 12 min on 16 vCPUs (AMD EPYC)."]}}